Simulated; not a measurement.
{"formula": "NaTlCa2F8", "space_group": "Pmmm", "property": "effective masses", "method": {"name": "r²SCAN without spin–orbit coupling or phonons, as the bare bands' conductivity masses, averaged over each edge's carriers at 300 K", "program": "The DFT code and BoltzTraP2 26.3.1", "known_error": "We have no test on bands as narrow as its holes', whose masses depend strongly on the functional, and whose real carriers often hop as small polarons, while in our tests the electrons' masses of 12 semiconductors were 8% off HSE06's."}, "notes": ["A carrier's mass is the harmonic mean over directions.", "The distance to the next band is the least at one k-point, among the states within 0.1 eV of the edge.", "Spin–orbit coupling on its heavy atoms can change the masses markedly.", "Values are capped at 50 mₑ. A heavier mass is only rough, and the interpolation's noise can make it far too light.", "Coordinates of k are in the reciprocal axes of the conventional cell.", "The remaining notes are on the crystal's structure and ground state.", "The gap of a halide in r²SCAN is typically 25 to 35% too narrow, by our tests."], "values": {"electron_mass_mₑ": 1.0, "electron_masses_by_direction_mₑ": {"along b": 0.81, "along a": 0.84, "along c": 1.7}, "electron_density_of_states_mass_mₑ": 1.0, "effective_density_of_conduction_states_at_300_K_per_cm3": 2.5e+19, "conduction_bottom_at": "Γ", "distance_to_the_next_conduction_band_eV": 4.94, "hole_mass_mₑ": 3.0, "hole_masses_by_direction_mₑ": {"along b": 1.0, "along c": "over 50", "along a": "over 50"}, "hole_density_of_states_mass_mₑ": 13, "effective_density_of_valence_states_at_300_K_per_cm3": 1.2e+21, "valence_top_at": "zone-boundary point k = (0, 0, 0.5)", "distance_to_the_next_valence_band_eV": 0.37}, "structure": {"cell": {"a": 3.899, "b": 5.415, "c": 7.623}, "sites": [["Na", "1a", 0, 0, 0], ["Tl", "1c", 0, 0, 0.5], ["Ca", "2t", 0.5, 0.5, 0.236], ["F", "2o", 0.5, 0.256, 0], ["F", "2p", 0.5, 0.2417, 0.5], ["F", "4u", 0, 0.2512, 0.271]], "relaxed_in": "r²SCAN", "starting_structure": "a calculated one from the Alexandria database"}, "ground_state": {"method": "r²SCAN", "program": "dft", "energy_above_hull_meV_per_atom": 26, "magnetic_order": "none"}, "notes_on_the_results": {"notes": ["Holes, whose edge lies at the zone-boundary point k = (0, 0, 0.5): 1.00 mₑ along b, 560 along c and 8100 along a, with a harmonic mean of 3.00. Their density-of-states mass, with all bands and valleys, is 13.4 mₑ. At the edge's own wavevector, the next band lies 0.58 eV lower. Among the states within 0.1 eV of the edge, that vertical distance falls to about 0.37 eV."]}, "run_times": {"this_property": ["r²SCAN single point with band energies (12 atoms, 60 k-points, bands at 69 k-points): 16 s on 4 vCPUs (Intel Xeon).", "r²SCAN single point with band energies, 4 runs (12 atoms, 60 k-points): from 6 s (bands at 248 k-points) to 13 s (bands at 320 k-points) on 16 vCPUs (Intel Xeon), summing to 42 s.", "BoltzTraP2, band interpolation and Boltzmann transport (12 atoms, 3 bands, 525 irreducible k-points): 6 s on 4 vCPUs (Intel Xeon).", "Together these used 13 vCPU-minutes."]}}